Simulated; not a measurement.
{"property": "hyperfine couplings of a paramagnetic defect, as ESR and ENDOR would see them", "host": "wurtzite GaN", "formula": "GaN", "defect": "Co on a site of Ga", "symbol": "Co_Ga", "charge": 0, "spin_S": "2", "method": "Every coupling is calculated by DFT, and not measured, in the plane-wave PAW program VASP 6.6.1 (a patched build), with the tensors as in Szász, Hornos, Marsman and Gali (Phys. Rev. B 88, 075202). Each is under its method's name: the screened hybrid HSE06; DD-PBE0, an unscreened hybrid with a share of 1/ε∞ = 0.184 of exact exchange (with ε∞ from r²SCAN in our DFT code); the meta-GGA r²SCAN; or the GGA PBEsol. With less exact exchange a trapped carrier tends to spread further. The cell has 156 sites, on r²SCAN's lattice from our DFT code, with the Γ point alone, a cutoff of 405 eV and the PAW files Co_pv, Ga_d_GW and N. The starting structure and the spin came from an earlier search over sites, shapes and spins, in r²SCAN and HSE06 in our DFT code. HSE06 relaxed it at that spin, aiming at forces under 0.05 eV/Å. Each method was then made self-consistent at that one structure and spin, from HSE06's orbitals. To show the one k-point's error, which is probably smaller in the hybrids, PBEsol was also run on a 2×2×2 Monkhorst–Pack mesh. The contact term includes VASP's perturbative term for the core's polarisation at Co and N, which VASP finds with a GGA's potential in every method. It leaves out the frozen core's polarisation at Ga. No zero-field splitting is given, since this method can't give one for spins on heavier atoms or on separate anions. The calculation is scalar-relativistic, with no spin–orbit coupling, and so has no g shift and no orbital term. It has no vibrations either. Nuclear spins, moments and abundances are from EasySpin's table, after Stone (IAEA INDC(NDS)-0658 and 0650).", "lab_check": "For transition-metal guests' own nuclei, the method missed its check against 28 measured couplings: HSE06's median error in a coupling's size was 39%, with 8 within 30%. DD-PBE0's was 39%, r²SCAN's 51% and PBEsol's 48%. Even the 16 d³ and d⁵ ions of V to Fe, which have little orbital moment, were all too small in size in HSE06, by 30 to 57%. The 5 d⁷ and d⁸ ions of Co, Ni and Cu, whose orbital term is left out, were all too large, by 15 to 216%. For nuclei other than transition-metal guests' own, the method passed its check against 73 measured couplings of 45 centres: HSE06's median error in a coupling's size was 7%, with 65 within 30%. DD-PBE0's was 7%, r²SCAN's 10% and PBEsol's 19%. HSE06's median error in 16 measured quadrupole couplings' sizes was 8%, and 58 of 71 centres had the point group of their source's model. Signs weren't checked, and many of the measured values were read from abstracts or from others' tables. Another 8 measured centres have no finished calculation.", "known_error": "In tests in HSE06 on a few centres, the largest coupling of the atom with the most spin changed by up to 7% in a cell twice as large (5 centres, in SiC, AlN, Si₃N₄ and HfO₂), by up to 3% with a higher cutoff and finer grids (9 centres), and by under 1% when relaxed further (10). In the first two of those tests, weaker couplings changed by up to 11% and 6%. All of those were at the Γ point. For five more centres in smaller cells of InGaZnO₄, In₂O₃ and ZnO, three of them at a mean-value point, the higher cutoff and finer grids changed none by over 4%. In narrower gaps the spin reaches further, and the errors are larger: for Se⁺ in Si, in PBEsol, 512 sites on a mesh changed the nearest Si's coupling by about 20%, and a weaker one by over a factor of two. Each PAW file was tested on a few small radicals or free ions, against all-electron X2C in PySCF in the same functional, with the coupling's operator by our own code. Each isotope below has VASP's error in a for the worst test with s-like spin, and for the worst with pure p or d spin, whose a comes from polarisation alone, where there was such a test. Those errors are percentages of the all-electron HSE06 value, and a positive one lies on the side away from zero. With p or d spin, much of r²SCAN's and PBEsol's difference from HSE06 in a is this error in the core's treatment, so b and the atoms' spins compare the functionals more fairly. The field gradients weren't tested in that way. Quadrupole couplings of B, Zn, Ga, Ge and In may be somewhat off. Searching 47 defects again, with three times the random moves, found a state that was over 0.1 eV lower at 5 of their 154 stable charges (3%), all in oxides.", "definitions": "Couplings are for H = S·A·I, with the state's whole spin S, and include the sign of the isotope's magnetic moment. The isotropic part a is the contact term. The axial part b is half of the dipolar principal value of largest size, so an axial tensor has a + 2b along its axis and a − b across it. At g = 2, 28.0 MHz splits a line by 1 mT. Vzz is the electric field gradient's principal value of largest size, and η is |Vxx − Vyy|/|Vzz|. In the methods other than HSE06, b and Vzz are from the principal values whose axes lie nearest to HSE06's. An atom's spin is the net spin, in electrons, of all the space that is nearer to it than to any other atom, so a vacancy's is shared among its neighbours. The parts by angular momentum are those within its PAW sphere, which misses much of a diffuse orbital and can take in some of a neighbour's. Places are in Å from the defect's middle. They and the axes are in the Cartesian frame of the primitive cell below. A small v is a vacancy.", "notes": ["In PBEsol and PBEsol on the mesh a level is partly filled, or a filled one lies above an empty one, so there the state isn't a gapped ground state at this spin.", "Spin lies in the d shell of Co. Except in high-spin d⁵ and octahedral d³, the missing orbital term can change its couplings by up to a factor of three, or even their sign."], "structure_in_HSE06": {"in_words": "One Co lies on a 4-fold site of Ga, with 4 N at 1.94 to 1.96 Å.", "atoms_as_element_x_y_z_spin": ["Co 0.00 0.00 0.00 3.04", "N 0.00 1.84 -0.61 0.20", "N -1.58 -0.94 -0.64 0.19", "N 1.58 -0.94 -0.64 0.19", "N 0.00 0.00 1.96 0.18"]}, "spin_on_all_atoms_by_element": {"HSE06": {"Co": 3.04, "Ga": 0.08, "N": 0.88}, "DD-PBE0": {"Co": 2.97, "Ga": 0.1, "N": 0.93}, "r²SCAN": {"Co": 2.89, "Ga": 0.1, "N": 1.01}, "PBEsol": {"Co": 2.74, "Ga": 0.15, "N": 1.11}, "PBEsol on the mesh": {"Co": 2.74, "Ga": 0.16, "N": 1.11}}, "isotopes": {"⁵⁹Co": {"I": "7/2", "γ/2π_MHz/T": 10.077, "Q_barn": 0.42, "natural_abundance_percent": 100.0, "tests_on_radicals": {"with pure d spin": {"all_electron_a_in_HSE06_MHz": -307, "VASP's_error_percent": {"HSE06": 6, "r²SCAN": 34, "PBEsol": 7}}}}, "¹⁴N": {"I": "1", "γ/2π_MHz/T": 3.078, "Q_barn": 0.02044, "natural_abundance_percent": 99.632, "tests_on_radicals": {"with s-like spin": {"all_electron_a_in_HSE06_MHz": 127, "VASP's_error_percent": {"HSE06": 2, "r²SCAN": 13, "PBEsol": 5}}, "with pure p spin": {"all_electron_a_in_HSE06_MHz": 26.2, "VASP's_error_percent": {"HSE06": 6, "r²SCAN": 67, "PBEsol": 22}}, "VASP's_error_in_b_in_HSE06_percent": 3}}, "⁶⁹Ga": {"I": "3/2", "γ/2π_MHz/T": 10.248, "Q_barn": 0.171, "natural_abundance_percent": 60.108, "tests_on_radicals": {"with s-like spin": {"all_electron_a_in_HSE06_MHz": 1783, "VASP's_error_percent": {"HSE06": -1, "r²SCAN": -3, "PBEsol": 0}}, "with pure p spin": {"all_electron_a_in_HSE06_MHz": -310, "VASP's_error_percent": {"HSE06": 22, "r²SCAN": 31, "PBEsol": 5}}, "VASP's_error_in_b_in_HSE06_percent": -2}}}, "about_the_shells": "No symmetry was imposed on the runs. The approximate point group has those of the crystal's operations that keep the nearby atoms within 0.07 Å (0.2 Å in a flexible network, if its bonds match), and the main spins and their couplings within 15%, in HSE06 or on a mesh if one was run. Spins and tensors are averaged over it, since the supercell and its k-point often have less symmetry than the defect. Where they split like nuclei by more than that, the group found is too low. A shell is the nuclei of one element that lie about as far from the defect's middle and whose principal values match within about 5% of the largest, by symmetry or by chance. Its values are their mean, and its place, neighbours and axis are those of one of them. Only the defect's own atoms, those with the most spin and the most strongly coupled are given, and none that lies nearly as close to the defect's image in the next cell. The values are for one frozen structure, whose spin can be gathered on fewer atoms than ESR finds. A real centre that hops or tunnels between like distortions shows their average, and one on another of the host's sites may differ.", "approximate_point_group": "Cs", "shells": [{"nucleus": "⁵⁹Co", "count": 1, "role": "the defect's own and the one with the most spin in HSE06", "place_Å": "0.00 0.00 0.00", "neighbours": "4 N at 1.94 to 1.96 Å", "spin_on_each_atom": {"HSE06": 3.041, "DD-PBE0": 2.973, "r²SCAN": 2.891, "PBEsol": 2.737, "PBEsol on the mesh": 2.738}, "spin_in_its_sphere_in_HSE06": {"s": 0.002, "p": 0.102, "d": 2.88}, "isotropic_a_MHz": {"HSE06": -133, "DD-PBE0": -124, "r²SCAN": -103, "PBEsol": -92.3, "PBEsol on the mesh": -92.1}, "core's_part_of_a_in_HSE06_MHz": -187, "axial_b_MHz": {"HSE06": 44.5, "DD-PBE0": 43.4, "r²SCAN": 38.7}, "principal_values_in_HSE06_MHz": [-178, -177, -43.9], "axis_of_b_in_HSE06": "0.00 0.84 0.55", "quadrupole_coupling_eQVzz/h_MHz": {"HSE06": 209, "DD-PBE0": 203, "r²SCAN": 180, "PBEsol": 23.5, "PBEsol on the mesh": 27.8}, "η_in_HSE06": 0.03}, {"nucleus": "¹⁴N", "count": 3, "place_Å": "0.00 0.00 1.96", "from_the_nearest_atom_with_the_most_spin_Å": 1.96, "neighbours": "3 Ga at 1.94 to 1.95 Å and 1 Co at 1.96 Å", "spin_on_each_atom": {"HSE06": 0.188, "DD-PBE0": 0.197, "r²SCAN": 0.208, "PBEsol": 0.221, "PBEsol on the mesh": 0.219}, "spin_in_its_sphere_in_HSE06": {"s": 0.011, "p": 0.122}, "isotropic_a_MHz": {"HSE06": 7.15, "DD-PBE0": 6.93, "r²SCAN": 8.47, "PBEsol": 6.25, "PBEsol on the mesh": 6.32}, "core's_part_of_a_in_HSE06_MHz": -2.29, "axial_b_MHz": {"HSE06": 1.57, "DD-PBE0": 1.58, "r²SCAN": 1.58, "PBEsol": 1.46, "PBEsol on the mesh": 1.47}, "principal_values_in_HSE06_MHz": [10.3, 6.03, 5.13], "axis_of_b_in_HSE06": "0.00 -0.08 1.00", "quadrupole_coupling_eQVzz/h_MHz": {"HSE06": -0.4, "DD-PBE0": -0.38, "r²SCAN": -0.43, "PBEsol": -0.38, "PBEsol on the mesh": -0.38}, "η_in_HSE06": 0.89}, {"nucleus": "¹⁴N", "count": 1, "place_Å": "0.00 1.84 -0.61", "from_the_nearest_atom_with_the_most_spin_Å": 1.94, "neighbours": "1 Co at 1.94 Å and 3 Ga at 1.94 to 1.96 Å", "spin_on_each_atom": {"HSE06": 0.196, "DD-PBE0": 0.205, "r²SCAN": 0.217, "PBEsol": 0.225, "PBEsol on the mesh": 0.222}, "spin_in_its_sphere_in_HSE06": {"s": 0.011, "p": 0.128}, "isotropic_a_MHz": {"HSE06": 6.85, "DD-PBE0": 6.59, "r²SCAN": 8.17, "PBEsol": 5.76, "PBEsol on the mesh": 5.91}, "core's_part_of_a_in_HSE06_MHz": -2.4, "axial_b_MHz": {"HSE06": 1.6, "DD-PBE0": 1.61, "r²SCAN": 1.62, "PBEsol": 1.49, "PBEsol on the mesh": 1.47}, "principal_values_in_HSE06_MHz": [10.0, 5.52, 4.99], "axis_of_b_in_HSE06": "0.00 0.92 -0.39", "quadrupole_coupling_eQVzz/h_MHz": {"HSE06": -0.42, "DD-PBE0": -0.41, "r²SCAN": -0.44, "PBEsol": -0.42, "PBEsol on the mesh": -0.41}, "η_in_HSE06": 0.84}, {"nucleus": "⁶⁹Ga", "count": 2, "place_Å": "3.18 -0.01 0.01", "from_the_nearest_atom_with_the_most_spin_Å": 3.18, "neighbours": "4 N at 1.94 to 1.95 Å", "spin_on_each_atom": {"HSE06": 0.009, "DD-PBE0": 0.011, "r²SCAN": 0.011, "PBEsol": 0.012, "PBEsol on the mesh": 0.012}, "spin_in_its_sphere_in_HSE06": {"s": 0.002, "p": 0.005, "d": 0.005}, "isotropic_a_MHz": {"HSE06": 6.04, "DD-PBE0": 6.81, "r²SCAN": 6.45, "PBEsol": 6.26, "PBEsol on the mesh": 7.01}, "axial_b_MHz": {"HSE06": 1.36, "DD-PBE0": 1.47, "r²SCAN": 1.56, "PBEsol": 1.32, "PBEsol on the mesh": 1.32}, "principal_values_in_HSE06_MHz": [8.75, 5.17, 4.18], "axis_of_b_in_HSE06": "0.83 0.45 0.33", "quadrupole_coupling_eQVzz/h_MHz": {"HSE06": -2.3, "DD-PBE0": -2.4, "r²SCAN": -2.53, "PBEsol": -2.16, "PBEsol on the mesh": -2.27}, "η_in_HSE06": 0.88}, {"nucleus": "⁶⁹Ga", "count": 1, "place_Å": "0.00 1.83 -2.58", "from_the_nearest_atom_with_the_most_spin_Å": 3.16, "neighbours": "4 N at 1.94 to 1.96 Å", "spin_on_each_atom": {"HSE06": 0.009, "DD-PBE0": 0.01, "r²SCAN": 0.011, "PBEsol": 0.011, "PBEsol on the mesh": 0.012}, "spin_in_its_sphere_in_HSE06": {"s": 0.001, "p": 0.005, "d": 0.004}, "isotropic_a_MHz": {"HSE06": 5.66, "DD-PBE0": 6.4, "r²SCAN": 6.21, "PBEsol": 5.43, "PBEsol on the mesh": 6.54}, "axial_b_MHz": {"HSE06": 1.4, "DD-PBE0": 1.51, "r²SCAN": 1.59, "PBEsol": 1.38, "PBEsol on the mesh": 1.39}, "principal_values_in_HSE06_MHz": [8.46, 4.71, 3.83], "axis_of_b_in_HSE06": "0.00 -0.04 1.00", "quadrupole_coupling_eQVzz/h_MHz": {"HSE06": 5.66, "DD-PBE0": 5.82, "r²SCAN": 6.01, "PBEsol": 4.94, "PBEsol on the mesh": 5.0}, "η_in_HSE06": 0.17}, {"nucleus": "⁶⁹Ga", "count": 1, "place_Å": "0.00 1.84 2.60", "from_the_nearest_atom_with_the_most_spin_Å": 3.18, "neighbours": "4 N at 1.94 to 1.96 Å", "spin_on_each_atom": {"HSE06": 0.008, "DD-PBE0": 0.009, "r²SCAN": 0.009, "PBEsol": 0.011, "PBEsol on the mesh": 0.011}, "spin_in_its_sphere_in_HSE06": {"s": 0.001, "p": 0.005, "d": 0.003}, "isotropic_a_MHz": {"HSE06": 3.33, "DD-PBE0": 3.85, "r²SCAN": 3.67, "PBEsol": 3.1, "PBEsol on the mesh": 3.88}, "axial_b_MHz": {"HSE06": 1.3, "DD-PBE0": 1.43, "r²SCAN": 1.49, "PBEsol": 1.5, "PBEsol on the mesh": 1.51}, "principal_values_in_HSE06_MHz": [5.93, 2.5, 1.55], "axis_of_b_in_HSE06": "0.00 0.94 0.34", "quadrupole_coupling_eQVzz/h_MHz": {"HSE06": 2.35, "DD-PBE0": 2.37, "r²SCAN": 2.57, "PBEsol": 2.51, "PBEsol on the mesh": 2.61}, "η_in_HSE06": 0.8}, {"nucleus": "⁶⁹Ga", "count": 2, "place_Å": "1.59 -0.92 2.59", "from_the_nearest_atom_with_the_most_spin_Å": 3.18, "neighbours": "4 N at 1.94 to 1.96 Å", "spin_on_each_atom": {"HSE06": 0.006, "DD-PBE0": 0.007, "r²SCAN": 0.007, "PBEsol": 0.011, "PBEsol on the mesh": 0.011}, "spin_in_its_sphere_in_HSE06": {"p": 0.003, "d": 0.003}, "isotropic_a_MHz": {"HSE06": -1.18, "DD-PBE0": -0.83, "r²SCAN": -1.8, "PBEsol": 2.63, "PBEsol on the mesh": 2.99}, "axial_b_MHz": {"HSE06": 0.93, "DD-PBE0": 0.99, "r²SCAN": 1.02, "PBEsol": 1.37, "PBEsol on the mesh": 1.37}, "principal_values_in_HSE06_MHz": [-2.53, -1.67, 0.68], "axis_of_b_in_HSE06": "0.85 -0.39 0.37", "quadrupole_coupling_eQVzz/h_MHz": {"HSE06": 3.13, "DD-PBE0": 3.13, "r²SCAN": 3.28, "PBEsol": 3.13, "PBEsol on the mesh": 3.18}, "η_in_HSE06": 0.12}, {"nucleus": "⁶⁹Ga", "count": 2, "place_Å": "1.60 2.75 0.01", "from_the_nearest_atom_with_the_most_spin_Å": 3.18, "neighbours": "4 N at 1.94 to 1.95 Å", "spin_on_each_atom": {"HSE06": 0.006, "DD-PBE0": 0.007, "r²SCAN": 0.006, "PBEsol": 0.011, "PBEsol on the mesh": 0.012}, "spin_in_its_sphere_in_HSE06": {"p": 0.002, "d": 0.004}, "isotropic_a_MHz": {"HSE06": 0.95, "DD-PBE0": 1.47, "r²SCAN": 0.2, "PBEsol": 5.2, "PBEsol on the mesh": 6.03}, "axial_b_MHz": {"HSE06": 0.79, "DD-PBE0": 0.85, "r²SCAN": 0.83, "PBEsol": 1.25, "PBEsol on the mesh": 1.22}, "principal_values_in_HSE06_MHz": [2.52, 0.62, -0.3], "axis_of_b_in_HSE06": "0.82 0.51 0.24", "quadrupole_coupling_eQVzz/h_MHz": {"HSE06": 1.62, "DD-PBE0": 1.56, "r²SCAN": 1.58, "PBEsol": 1.42, "PBEsol on the mesh": 1.41}, "η_in_HSE06": 0.82}], "agreement_between_methods": {"about": "Each is against HSE06. The overlap is 1 − Σ|s − s′|/Σ(|s| + |s′|) over all atoms, and is 1 where their spins are the same. The counts and the mean are over the shells above that have a principal value of 5 MHz or more in HSE06, and the mean is of the changes' sizes, in the principal value whose axis lies nearest to that of HSE06's largest.", "DD-PBE0": {"overlap_of_the_atoms'_spins": 0.98, "shells_with_the_same_sign_of_a": "6 of 6", "same_strongest_shell": true, "mean_change_in_the_largest_principal_value_percent": 8}, "r²SCAN": {"overlap_of_the_atoms'_spins": 0.96, "shells_with_the_same_sign_of_a": "6 of 6", "same_strongest_shell": true, "mean_change_in_the_largest_principal_value_percent": 13}, "PBEsol": {"overlap_of_the_atoms'_spins": 0.92, "shells_with_the_same_sign_of_a": "6 of 6", "same_strongest_shell": true, "mean_change_in_the_largest_principal_value_percent": 13}}, "host_crystal": {"space_group": "P6_3mc", "primitive_cell_Å": ["3.1839 0.0000 0.0000", "-1.5920 2.7574 0.0000", "0.0000 0.0000 5.1846"], "supercell_matrix": [[3, -1, 1], [-2, -3, 2], [1, -2, -2]], "nearest_image_Å": 12.6}, "run_times": ["a rough start in PBEsol or PBEsol+U, an HSE06 relaxation, and the couplings in HSE06 and then in the three other methods, and in PBEsol on a mesh, in VASP (156 atoms): 16,582 s on 32 vCPUs (AMD EPYC)."]}